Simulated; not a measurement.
{"formula": "Sc2RuSnC", "space_group": "P4/mmm", "property": "optical response and colour of a metal", "method": {"name": "r²SCAN", "program": "dft", "known_error": "In our tests on 21 metals, its reflectance near 633 nm missed the measured one by 4 percentage points in the median, but by 19 to 28 in copper, TiN and AuAl₂, and in an earlier test by 38 in VN."}, "notes": ["The spectrum is that of independent particles, without local fields or spin–orbit coupling. The free electrons' damping isn't calculated, but taken as 0.1 eV. The transitions between bands are smeared by 0.1 eV, and their lifetimes, which would smooth peaks and dips, are left out.", "A reflectance is a flat surface's at normal incidence, and the colour is that of its mirror reflection in daylight. They and ε are means over polarisations. The film is free-standing and has that mean ε, and the sunlight is AM1.5G. The sphere is far smaller than the wavelength, and a value for a range is a mean over photon energy. The dip is the lowest clear local minimum from 390 to 750 nm, and its place is only rough.", "The lowest plasmon is taken as the first energy at which ε₁ rises through zero with an ε₂ under 2, or under 5 if that zero is sharp. The strongest peak of energy loss can lie far higher."], "structure": {"cell": {"a": 4.565, "c": 3.988}, "sites": [["Sc", "2e", 0, 0.5, 0.5], ["Ru", "1a", 0, 0, 0], ["Sn", "1c", 0.5, 0.5, 0], ["C", "1b", 0, 0, 0.5]], "relaxed_in": "r²SCAN", "starting_structure": "a calculated one from the Alexandria database"}, "values": {"unscreened_plasma_energy_of_free_electrons_eV": 5.03, "least_unscreened_plasma_energy_over_polarisations_eV": 4.73, "polarisation_of_plasmon_and_onset": "along c", "lowest_plasmon_eV": 7.9, "interband_onset_eV": null, "reflectance_percent": {"450 nm": 46, "550 nm": 43, "633 nm": 46, "650 nm": 47}, "permittivity_at_633_nm": {"ε1": 0.51, "ε2": 13}, "dip_in_reflectance": {"wavelength_nm": 550, "reflectance_percent": 43}, "interband_ε2": {"0.5 eV": 37, "0.75 eV": 26, "1 eV": 22, "1.25 eV": 20, "1.5 eV": 18, "2 eV": 13, "3 eV": 15, "5 eV": 8.8}, "colour_CIELAB": {"L*": 72, "a*": 2, "b*": -2, "C*": 3}, "sunlight_absorbed_by_an_opaque_piece_percent": 45, "daylight_through_a_10_nm_film_percent": 32, "width_of_hyperbolic_range_eV": 0.0, "absorption_of_a_small_sphere_in_water_um2_per_um3": {"400 to 700 nm": 16, "700 to 1350 nm": 7.2}, "mean_interband_ε2_from_800_to_2500_nm": 24}, "ground_state": {"method": "r²SCAN", "program": "dft", "energy_above_hull_meV_per_atom": 99, "magnetic_order": "none"}, "notes_on_the_results": {"notes": ["The free electrons' plasma energy is 5.03 eV (4.7 across c and 5.6 along c). The plasmon is given for light polarised along c, where the crystal conducts best. That polarisation's ε₁ first rises through zero at 2.07 eV, but with an ε₂ of 15 that is too damped to count as a plasmon. The lowest zero that is sharp, or has little loss, is the plasmon at 7.90 eV. By axis, the lowest plasmons are: none under 8 eV (a zero at 1.86 eV is too damped) across c and 7.90 eV (a zero at 2.07 eV is too damped) along c.", "For light polarised along c, the ε₂ of the transitions between bands is already over 1 at 0.3 eV, the lowest energy that is looked at, so no onset is given. A clear window, in which it stays under 1 just above the plasmon, is looked for only where the plasmon lies under 5 eV.", "At 633 nm, by axis, ε is 1.4 + 12i across c and −1.3 + 15i along c. Depending on the polarisation, it reflects 44% across c and 51% along c, a contrast of 7 points.", "The absorption of a small sphere of it in water has no strong, clear peak between 0.5 and 5 eV, but rises to 54 μm² per μm³ by 5 eV. The sphere's plasmon needs ε₁ near −3.5 and a small ε₂.", "From 2.97 eV to 3.75 eV, ε₁ is negative for one polarisation and positive for another, and that is the widest of several such stretches. But to count as hyperbolic it has to be larger in size than ε₂ in both, and no such range is 0.05 eV wide. Within that stretch it comes nearest at 3.04 eV, where ε is 1.8 + 14i across c and −2.4 + 18i along c."]}, "run_times": {"this_property": ["r²SCAN single point with independent-particle optics (5 atoms, 686 k-points, 71 bands, k·p interpolation between the k-points): 78 s on 4 vCPUs (Intel Xeon)."]}}